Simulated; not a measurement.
{"formula": "Li4Hg", "space_group": "I4/m", "property": "plasma frequency and Fermi velocity", "method": {"name": "r²SCAN", "program": "The DFT code and BoltzTraP2 26.3.1", "known_error": "In our tests on 28 metals, its plasma frequencies missed the measured ones by 13% in the median and were mostly too high, most of all in the magnets Fe and FeSn, at 1.7 and 2.6 times the measured."}, "notes": ["BoltzTraP2 interpolated the bands from 352 irreducible k-points. The sums over the Fermi surface are at 300 K, without spin–orbit coupling. The plasma frequency is Drude's, unscreened. All electrons are taken to have one mean free path λ, which isn't calculated. Correlations that make electrons heavier are left out."], "structure": {"cell": {"a": 6.42, "c": 4.286}, "sites": [["Li", "8h", 0.2097, 0.3936, 0], ["Hg", "2a", 0, 0, 0]], "relaxed_in": "r²SCAN", "starting_structure": "a calculated one from the Alexandria database"}, "values": {"plasma_frequency_eV": 6.16, "rms_fermi_velocity_1e5_m_per_s": 8.35, "resistivity_times_mean_free_path_1e-16_ohm_m2": 11.2, "lowest_plasma_frequency_eV": 6.05, "highest_plasma_frequency_eV": 6.38, "resistivity_times_mean_free_path_along_best_axis_1e-16_ohm_m2": 10.4, "resistivity_times_mean_free_path_along_worst_axis_1e-16_ohm_m2": 11.6}, "ground_state": {"method": "r²SCAN", "program": "dft", "energy_above_hull_meV_per_atom": 0, "magnetic_order": "none"}, "notes_on_the_results": {"notes": ["The plasma frequency is 6.05 eV in the ab plane and 6.38 along c, with a root mean square of 6.16. On their own k-mesh, these sums have 0.37 states per eV and atom at the Fermi level.", "The resistivity times λ is 11.6 × 10⁻¹⁶ Ω m² in the ab plane and 10.4 along c, with a harmonic mean of 11.2."]}, "run_times": {"this_property": ["r²SCAN single point with band energies, 3 runs (5 atoms, 500 k-points): from 7 s (bands at 125 k-points) to 14 s (bands at 352 k-points) on 4 vCPUs (Intel Xeon), summing to 32 s.", "BoltzTraP2, band interpolation and Boltzmann transport, 2 runs (5 atoms, 4 bands): 12 s (125 irreducible k-points) and 12 s (352 irreducible k-points) on 4 vCPUs (Intel Xeon).", "Together these used 3.7 vCPU-minutes."]}}